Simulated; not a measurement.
{"formula": "Y2Ni4ZnP3", "space_group": "P-4m2", "property": "optical response and colour of a metal", "method": {"name": "r²SCAN", "program": "dft", "known_error": "In our tests on 21 metals, its reflectance near 633 nm missed the measured one by 4 percentage points in the median, but by 19 to 28 in copper, TiN and AuAl₂, and in an earlier test by 38 in VN."}, "notes": ["The spectrum is that of independent particles, without local fields or spin–orbit coupling. The free electrons' damping isn't calculated, but taken as 0.1 eV. The transitions between bands are smeared by 0.1 eV, and their lifetimes, which would smooth peaks and dips, are left out.", "A reflectance is a flat surface's at normal incidence, and the colour is that of its mirror reflection in daylight. They and ε are means over polarisations. The film is free-standing and has that mean ε, and the sunlight is AM1.5G. The sphere is far smaller than the wavelength, and a value for a range is a mean over photon energy.", "The lowest plasmon is taken as the first energy at which ε₁ rises through zero with an ε₂ under 2, or under 5 if that zero is sharp. The strongest peak of energy loss can lie far higher. Over 8 eV ε₁ often grazes zero, so the plasmon can be many eV wide, and another zero could have counted. Its energy hasn't been tested against measurement."], "values": {"unscreened_plasma_energy_of_free_electrons_eV": 4.2, "least_unscreened_plasma_energy_over_polarisations_eV": 3.61, "polarisation_of_plasmon_and_onset": "across c", "lowest_plasmon_eV": 18.01, "interband_onset_eV": null, "reflectance_percent": {"450 nm": 43, "550 nm": 41, "633 nm": 46, "650 nm": 47}, "permittivity_at_633_nm": {"ε1": 0.93, "ε2": 12}, "interband_ε2": {"0.5 eV": 72, "0.75 eV": 30, "1 eV": 23, "1.25 eV": 16, "1.5 eV": 14, "2 eV": 12, "3 eV": 9.9, "5 eV": 9.6}, "colour_CIELAB": {"L*": 71, "a*": 3, "b*": 0, "C*": 3}, "sunlight_absorbed_by_an_opaque_piece_percent": 47, "daylight_through_a_10_nm_film_percent": 36, "width_of_hyperbolic_range_eV": 0.0, "absorption_of_a_small_sphere_in_water_um2_per_um3": {"400 to 700 nm": 19, "700 to 1350 nm": 8.4}, "mean_interband_ε2_from_800_to_2500_nm": 27}, "structure": {"cell": {"a": 3.886, "c": 9.448}, "sites": [["Y", "2g", 0, 0.5, 0.2447], ["Ni", "1a", 0, 0, 0], ["Ni", "1b", 0.5, 0.5, 0], ["Ni", "2g", 0, 0.5, 0.6348], ["Zn", "1c", 0.5, 0.5, 0.5], ["P", "1d", 0, 0, 0.5], ["P", "2g", 0, 0.5, 0.8686]], "relaxed_in": "r²SCAN", "starting_structure": "a calculated one from the Alexandria database"}, "ground_state": {"method": "r²SCAN", "program": "dft", "energy_above_hull_meV_per_atom": 41, "magnetic_order": "none"}, "notes_on_the_results": {"notes": ["The free electrons' plasma energy is 4.20 eV (4.5 across c and 3.6 along c). The plasmon is given for light polarised across c, where the crystal conducts best. That polarisation's ε₁ first rises through zero at 1.51 eV, but with an ε₂ of 13 that is too damped to count as a plasmon. The lowest zero that is sharp, or has little loss, is the plasmon at 18.01 eV.", "Up to 8 eV, the mean ε₂ of the transitions between bands has a local peak of 9.6 at 5.0 eV. For light polarised across c, the ε₂ of the transitions between bands is already over 1 at 0.3 eV, the lowest energy that is looked at, so no onset is given. A clear window, in which it stays under 1 just above the plasmon, is looked for only where the plasmon lies under 5 eV.", "At 633 nm, by axis, ε is 3.2 + 13i across c and −3.6 + 9.9i along c. Depending on the polarisation, it reflects 43% across c and 51% along c, a contrast of 8 points.", "The absorption of a small sphere of it in water has no strong, clear peak between 0.5 and 5 eV, but rises to 41 μm² per μm³ by 5 eV. The sphere's plasmon needs ε₁ near −3.5 and a small ε₂.", "From 1.52 eV to 2.13 eV, ε₁ is negative for one polarisation and positive for another, and that is the widest of several such stretches. But to count as hyperbolic it has to be larger in size than ε₂ in both, and no such range is 0.05 eV wide. Within that stretch it comes nearest at 1.84 eV, where ε is 3.4 + 13i across c and −5.5 + 12i along c."]}, "run_times": {"this_property": ["r²SCAN single point with independent-particle optics (10 atoms, 384 k-points, 192-point k-mesh for the optics, 138 bands, k·p interpolation between the k-points): 86 s on 4 vCPUs (AMD EPYC)."]}}